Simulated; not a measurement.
{"series": "A radical breaks one of a surface atom's bonds (the etchant: F; the surface: Si(100)-(2×1), with one F on each dimer atom; the site: 1; the atom's end groups at first: F; the atom that the radical attacks: the reacting one; the reacting element: Ge; the kind of bond: one to the solid; the earlier steps' gas: F₂)", "what_changes": "the number of earlier steps on that atom, and where an atom has unlike bonds the one that breaks", "about": "These values are gathered from the members' own records, and the series may have further members that aren't given here. A pair of members is compared in the methods that have both. The methods disagree on it if two put it in opposite orders, each by more than any stated margin, and it's otherwise too close to tell if one is within that margin. Signs are counted likewise. A percentage is null where the mean size is within the margin. Agreement between methods doesn't show that they're right.", "quantities": [{"quantity": "the largest rise on the whole way from the reactants to the products, any desorption included, in eV", "methods_and_checks": [{"for": ["0, (*Si)₂(*SiF)GeF, bond to *Si (a back bond)", "0, (*Si)₂(*SiF)GeF, bond to *SiF (a dimer bond)", "2, (*Si)GeF₃, bond to *Si (a back bond)"], "about": "Plane-wave PAW DFT on slabs in the DFT code, with no zero-point terms. A learned potential proposed the structures, r²SCAN+rVV10 converged them, and any other method is a single point on those. For five abstractions of H from silanes and germane by H or Br atoms in the gas, whose measured activation energies are 0.03 to 0.22 eV, r²SCAN+rVV10 and HSE06-D3(BJ) gave no barrier, and CCSD(T) on r²SCAN+rVV10's paths was 67% too low, so all missed our mark. The highest step of one atom's removal didn't predict the measured activation energies of eight whole etches of Si and SiO₂, and missed our mark. Three of those, all by halogens or their atoms, had a stage for which no path to a stable product was found, and the other five were off by 0.8 eV on average (about 80%). RPBE has no dispersion term, so can put a state that dispersion binds, as it does a large adsorbed molecule, far too high. The methods' agreement is therefore also counted without it. A value “on a cluster” is a hybrid's on the slab, corrected to the named method on a cluster that is cut from it, and so isn't independent of that hybrid's."}, {"for": ["1, (*Si)₂GeF₂, bond to *Si (a back bond)"], "about": "Plane-wave PAW DFT on slabs in the DFT code, with no zero-point terms. A learned potential proposed the structures, r²SCAN+rVV10 converged them, and any other method is a single point on those. For five abstractions of H from silanes and germane by H or Br atoms in the gas, whose measured activation energies are 0.03 to 0.22 eV, r²SCAN+rVV10 and HSE06-D3(BJ) gave no barrier, and CCSD(T) on r²SCAN+rVV10's paths was 67% too low, so all missed our mark. The highest step of one atom's removal didn't predict the measured activation energies of eight whole etches of Si and SiO₂, and missed our mark. Three of those, all by halogens or their atoms, had a stage for which no path to a stable product was found, and the other five were off by 0.8 eV on average (about 80%). RPBE has no dispersion term, so can put a state that dispersion binds, as it does a large adsorbed molecule, far too high. The methods' agreement is therefore also counted without it."}], "members": [{"member": "0, (*Si)₂(*SiF)GeF, bond to *Si (a back bond)", "note": "No saddle was found. Its own record lists a doubt. A search for the etchant's first reaction there has a record of its own. Its path was found by leading the etchant in along one line, and a free one may react elsewhere first.", "r²SCAN+rVV10": 0.0}, {"member": "0, (*Si)₂(*SiF)GeF, bond to *SiF (a dimer bond)", "note": "No saddle was found. Its own record lists a doubt. Its path was found by leading the etchant in along one line, and a free one may react elsewhere first.", "r²SCAN+rVV10": 0.0}, {"member": "1, (*Si)₂GeF₂, bond to *Si (a back bond)", "note": "No path was found. A search for the etchant's first reaction there has a record of its own. One of its states has partly filled levels, and so no true spin state."}, {"member": "2, (*Si)GeF₃, bond to *Si (a back bond)", "note": "No saddle was found. Its own record lists a doubt. A search for the etchant's first reaction there has a record of its own. Earlier steps left its group in a pit, and the value includes the relief of any strain there. Its path was found by leading the etchant in along one line, and a free one may react elsewhere first.", "r²SCAN+rVV10": 0.6, "CCSD(T) on a cluster": 0.44, "HSE06-D3(BJ)": 0.48, "rev-vdW-DF2": 0.42, "RPBE": 0.0, "ωB97M-V on a cluster": 0.45}]}, {"quantity": "the reaction energy, in eV", "methods_and_checks": [{"for": ["0, (*Si)₂(*SiF)GeF, bond to *Si (a back bond)", "0, (*Si)₂(*SiF)GeF, bond to *SiF (a dimer bond)", "2, (*Si)GeF₃, bond to *Si (a back bond)"], "about": "Plane-wave PAW DFT on slabs in the DFT code, with no zero-point terms. A learned potential proposed the structures, r²SCAN+rVV10 converged them, and any other method is a single point on those. For five abstractions of H from silanes and germane by H or Br atoms in the gas, whose measured activation energies are 0.03 to 0.22 eV, r²SCAN+rVV10 and HSE06-D3(BJ) gave no barrier, and CCSD(T) on r²SCAN+rVV10's paths was 67% too low, so all missed our mark. The highest step of one atom's removal didn't predict the measured activation energies of eight whole etches of Si and SiO₂, and missed our mark. Three of those, all by halogens or their atoms, had a stage for which no path to a stable product was found, and the other five were off by 0.8 eV on average (about 80%). RPBE has no dispersion term, so can put a state that dispersion binds, as it does a large adsorbed molecule, far too high. The methods' agreement is therefore also counted without it. A value “on a cluster” is a hybrid's on the slab, corrected to the named method on a cluster that is cut from it, and so isn't independent of that hybrid's."}, {"for": ["1, (*Si)₂GeF₂, bond to *Si (a back bond)"], "about": "Plane-wave PAW DFT on slabs in the DFT code, with no zero-point terms. A learned potential proposed the structures, r²SCAN+rVV10 converged them, and any other method is a single point on those. For five abstractions of H from silanes and germane by H or Br atoms in the gas, whose measured activation energies are 0.03 to 0.22 eV, r²SCAN+rVV10 and HSE06-D3(BJ) gave no barrier, and CCSD(T) on r²SCAN+rVV10's paths was 67% too low, so all missed our mark. The highest step of one atom's removal didn't predict the measured activation energies of eight whole etches of Si and SiO₂, and missed our mark. Three of those, all by halogens or their atoms, had a stage for which no path to a stable product was found, and the other five were off by 0.8 eV on average (about 80%). RPBE has no dispersion term, so can put a state that dispersion binds, as it does a large adsorbed molecule, far too high. The methods' agreement is therefore also counted without it."}], "members": [{"member": "0, (*Si)₂(*SiF)GeF, bond to *Si (a back bond)", "note": "Its own record lists a doubt. A search for the etchant's first reaction there has a record of its own.", "r²SCAN+rVV10": -2.95, "CCSD(T) on a cluster": -2.6, "HSE06-D3(BJ)": -2.65, "rev-vdW-DF2": -3.1, "RPBE": -2.61, "ωB97M-V on a cluster": -2.7}, {"member": "0, (*Si)₂(*SiF)GeF, bond to *SiF (a dimer bond)", "note": "Its own record lists a doubt.", "r²SCAN+rVV10": -3.23, "HSE06-D3(BJ)": -3.0, "rev-vdW-DF2": -3.34, "RPBE": -2.8, "ωB97M-V on a cluster": -3.06}, {"member": "1, (*Si)₂GeF₂, bond to *Si (a back bond)", "note": "Its own record lists a doubt. A search for the etchant's first reaction there has a record of its own. One of its states has partly filled levels, and so no true spin state. It's to the lowest product found. The first search's product gives -2.69 eV in r²SCAN+rVV10.", "r²SCAN+rVV10": -3.09, "HSE06-D3(BJ)": -2.84, "rev-vdW-DF2": -3.21, "RPBE": -2.84}, {"member": "2, (*Si)GeF₃, bond to *Si (a back bond)", "note": "Its own record lists a doubt. A search for the etchant's first reaction there has a record of its own. Earlier steps left its group in a pit, and the value includes the relief of any strain there.", "r²SCAN+rVV10": -2.71, "CCSD(T) on a cluster": -2.9, "HSE06-D3(BJ)": -2.72, "rev-vdW-DF2": -2.98, "RPBE": -3.72, "ωB97M-V on a cluster": -2.75}], "agreement": {"margin": 0.03, "all methods but CCSD(T) on a cluster and RPBE and ωB97M-V on a cluster": {"on_each_member's_sign": {"agree": 4, "disagree": 0}, "on_each_pair's_order": {"agree": 5, "disagree": 1}}, "all methods": {"on_each_member's_sign": {"agree": 4, "disagree": 0}, "on_each_pair's_order": {"agree": 2, "disagree": 4}}, "HSE06-D3(BJ) against r²SCAN+rVV10": {"on_each_member's_sign": {"agree": 4, "disagree": 0}, "on_each_pair's_order": {"agree": 5, "disagree": 1}, "mean_difference": 0.193, "mean_absolute_difference_as_percent_of_the_mean_size": 6.6, "mean_absolute_difference_in_changes_between_members_as_percent_of_their_mean_size": 55.9}, "rev-vdW-DF2 against r²SCAN+rVV10": {"on_each_member's_sign": {"agree": 4, "disagree": 0}, "on_each_pair's_order": {"agree": 6, "disagree": 0}, "mean_difference": -0.162, "mean_absolute_difference_as_percent_of_the_mean_size": 5.4, "mean_absolute_difference_in_changes_between_members_as_percent_of_their_mean_size": 30.0}, "RPBE against r²SCAN+rVV10": {"on_each_member's_sign": {"agree": 4, "disagree": 0}, "on_each_pair's_order": {"agree": 2, "disagree": 4}, "mean_difference": 0.0025, "mean_absolute_difference_as_percent_of_the_mean_size": 16.9, "mean_absolute_difference_in_changes_between_members_as_percent_of_their_mean_size": 259.4}, "ωB97M-V on a cluster against r²SCAN+rVV10": {"on_each_member's_sign": {"agree": 3, "disagree": 0}, "on_each_pair's_order": {"agree": 2, "disagree": 1}, "mean_difference": 0.127, "mean_absolute_difference_as_percent_of_the_mean_size": 5.2, "mean_absolute_difference_in_changes_between_members_as_percent_of_their_mean_size": 55.8}, "CCSD(T) on a cluster against r²SCAN+rVV10": {"on_each_member's_sign": {"agree": 2, "disagree": 0}, "on_each_pair's_order": {"agree": 0, "disagree": 1}, "mean_difference": 0.08, "mean_absolute_difference_as_percent_of_the_mean_size": 9.5, "mean_absolute_difference_in_changes_between_members_as_percent_of_their_mean_size": 225.0}}}]}